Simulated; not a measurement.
{"formula": "KMgBi", "space_group": "P4/nmm", "property": "Bader charges", "method": {"name": "r²SCAN+rVV10, with Bader's analysis of the density", "program": "our DFT code", "known_error": "In our tests on over 100 crystals, our DFT code's and VASP's mean charges of an element differed by 0.01 e in the median, and by about 0.3 e at most, in perchlorates, where our DFT code's match a calculation with all the electrons."}, "notes": ["A Bader charge is not an oxidation state: in a salt it's usually smaller, and in an alloy it also counts how the atoms share the space.", "Our own script averages the atoms' charges, and gives any maximum of the density on a bond between two like atoms of a non-metal or metalloid to those atoms.", "The values leave out spin–orbit coupling.", "The remaining notes are on the crystal's structure and ground state.", "The ground state's two gaps alone don't show whether spin–orbit coupling has inverted the bands.", "Without spin–orbit coupling, the gap in r²SCAN+rVV10 of a compound of Pb, Bi or Po can be far wider than the real one, as it is in PbTe and Bi₂Te₃.", "With spin–orbit coupling a gap in r²SCAN+rVV10 is usually too narrow, unless the bands are inverted, so it needn't be nearer the real one than the gap without."], "structure": {"origin_choice": 2, "cell": {"a": 4.871, "c": 8.343}, "sites": [["K", "2c", 0.25, 0.25, 0.3505], ["Mg", "2a", 0.75, 0.25, 0], ["Bi", "2c", 0.25, 0.25, 0.7933]], "relaxed_in": "r²SCAN+rVV10", "starting_structure": "a calculated one from the Materials Project"}, "values": {"mean_charges_e": {"K": 0.75, "Mg": 1.5, "Bi": -2.24}, "mean_basin_volumes_Å3": {"K": 24.6, "Mg": 8.5, "Bi": 66.0}}, "ground_state": {"method": "r²SCAN+rVV10", "program": "our DFT code", "energy_above_hull_meV_per_atom": 0, "magnetic_order": "none"}, "run_times": {"this_property": ["Our DFT code, r²SCAN+rVV10 single point with Bader charges (6 atoms, 192 k-points): 10 s on 4 vCPUs (AMD EPYC)."]}}